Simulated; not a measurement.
{"formula": "Ni5Sb", "space_group": "Cmme", "property": "Mössbauer parameters", "of": {"nucleus": "121Sb"}, "method": {"name": "r²SCAN", "program": "dft", "known_error": "In our tests its isomer shifts missed 16 measured ones by 0.5 mm/s on average, and its quadrupole couplings missed 83 measured ones of various elements, three of them Sb's, by 10% in the median."}, "notes": ["The parameters are for atoms at rest. Velocities are for the γ ray of 37.13 keV. The coupling is eQVzz, for the ground level's tabulated quadrupole moment Q of −543 mb (Stone, IAEA, INDC(NDS)-0833, 2021).", "The hyperfine field rests on the calculated magnetic order, leaves out its orbital and dipolar parts, and isn't given as a value. At Sb in Pd₂MnSb it was 15% too large (Phys. Rev. C 13, OSTI 7362589).", "The isomer shift is against InSb, from the density at the nucleus by a straight line that is fitted to the measured shifts of 16 sites. In our tests that line put InSb itself at +0.47 mm/s, and not at zero. How well it ranks similar crystals hasn't been tested.", "Spin–orbit coupling is left out, which can move the gradients at and beside Sb. In our tests it moved some heavy elements' by next to nothing, and Bi's in Bi₂Se₃ by over half.", "The gradients are those of the magnetic state, whose order, uneven filling of the orbitals or slight distortion can give a site a gradient or an asymmetry that the structure's symmetry forbids."], "caution": "The crystal's structure or ground state is in some doubt; see the notes after the results.", "values": {"sites": {"Sb": {"isomer_shift_mm_per_s": 3.47, "quadrupole_coupling_mm_per_s": -1.47, "Vzz_1e21_V_per_m2": 3.35, "asymmetry": 0.31, "Vzz_axis": "along c (towards a neighbouring Ni)", "contact_hyperfine_field_T": null}}}, "structure": {"cell": {"a": 5.132, "b": 7.117, "c": 7.81}, "sites": [["Ni", "4a", 0.25, 0, 0], ["Ni", "4g", 0, 0.25, 0.181], ["Ni", "4g", 0, 0.25, 0.4948], ["Ni", "8l", 0.25, 0, 0.3447], ["Sb", "4g", 0, 0.25, 0.83]], "relaxed_in": "r²SCAN", "starting_structure": "a calculated one from the Alexandria database"}, "ground_state": {"method": "r²SCAN", "program": "dft", "energy_above_hull_meV_per_atom": 54, "magnetic_order": "antiferromagnetic", "kind_of_order_is_decided_in_this_method": false}, "notes_on_the_results": {"notes": ["At Sb the calculation gives a contact hyperfine field of size 9.7 T.", "By Löwdin's projections, Sb's valence shell holds 1.56 s and 3.70 p electrons, of which the p orbital along the axis of Vzz holds 1.22 electrons, and the two across it 1.24 each on average. These counts move charge from anions to cations, so they compare only between sites with like neighbours, and to about 0.03 electron. In our tests an imbalance of under 0.2 electron followed the gradient poorly. In a few test crystals an s electron was worth about −19 mm/s of shift, and a p electron +1.", "The remaining notes are on the crystal's structure and ground state.", "The magnetic order is undecided, since the lowest states are too close to rank with confidence. DFT often gives a metal weak moments that the real one lacks, so this one's may not be real."]}, "run_times": {"this_property": ["r²SCAN single point with electric field gradients, 2 runs (24 atoms, spin-polarised): 1.8 min (384 k-points) and 2.6 min (648 k-points) on 16 vCPUs (AMD EPYC).", "r²SCAN single point (24 atoms, 384 k-points, spin-polarised): 3.0 min on 16 vCPUs (AMD EPYC).", "Together these used 2.0 vCPU-hours."]}}